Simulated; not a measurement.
{"material": "amorphous Ta₀.₈Ti₀.₂O₂.₀₆N₀.₂₃ on 4H-SiC", "family": "amorphous insulators on GaN and silicon carbide", "design": {"channel": "4H-SiC", "host": "Ta", "guest": "Ti", "share": 0.2, "nitrogen": 0.1}, "what": "one periodic stack of amorphous Ta₀.₈Ti₀.₂O₂.₀₆N₀.₂₃ and 4H-SiC(0001), with two interfaces", "formula": "Ta24Ti6C120H24N8O72Si120", "method": "Quenched from the melt with the learned potential PET-MAD, and partly relaxed in r²SCAN with the channel's inner planes held. The barriers use this stack's line-up, HSE06 edges for the channel, and dielectric-dependent PBE0 edges for the vibrating glass. The channel is two mirrored halves, whose backs are capped with hydrogen and face each other across a gap.", "check_against_measurements": {"summary": "Barriers for holes were compared with 18 photoemission values from three groups, mostly of simple oxides on GaN. A change of insulator within one group's values was 0.63 eV off, against 1.03 eV for predicting no change, but among the metal oxides alone it was hardly better than predicting no change. Barriers for electrons failed the same check (1.6 eV off, no better than no change), and oxynitrides, the interface's own dipole and the other properties are unchecked.", "properties": {"barrier for holes": {"bar": "missed, with an error in a change of 0.63 eV, where 0.5 was allowed and predicting no change gives 1.03", "least_change_taken_as_resolved": "0.65 eV"}}, "failed": {"barrier for electrons": "an error in a change of 1.63 eV, against a bar of 0.50 and 1.60 for predicting no change"}}, "known_limit": "Against 12 measured cases on GaN and SiC, ten of this method's conduction edges were within about 0.8 eV, as often high as low. MgO's was about 3 eV too low, and that of an oxide of Al and Ti 1.5 eV too high. So a change in the barrier for electrons between insulators was no better than predicting none.", "caveats": ["By our own rule, a cell is partly crystallised if its cations' strongest Bragg peak is over half a perfect crystal's. Glassy ones have 0.15 to 0.4 of it, and some lie between.", "The hybrid's gaps of these glasses can miss those of real films by about 2 eV either way. Silica's is 9.9 eV against a measured 8.9 (Afanas'ev and Stesmans, 2000), and MgO's barriers on GaN are 2.3 eV for holes and 0.1 for electrons, against a measured 1.2 and 2.8 (Supardan and colleagues, 2019)."], "quench_ps": 14.1, "partly_crystallised": false, "strongest_bragg_peak_of_the_cations": 0.243, "barriers_ev": {"electrons": -0.133, "holes": 1.745}, "r2scan_gap_at_one_k_point_ev": 1.768, "largest_force_left_ev_angstrom": 0.118, "structure_from_learned_potential": {"lattice_angstrom": [[9.228, 5.328, 0.0], [-9.228, 5.328, 0.0], [0.0, 0.0, 45.674]], "sites_fractional": [["Si", 0.9918, 0.4967, 0.6019], ["Si", 0.164, 0.8353, 0.6005], ["Si", 0.0001, 0.0023, 0.6], ["Si", 0.1704, 0.3372, 0.6008], ["Si", 0.3315, 0.6654, 0.5999], ["Si", 0.3319, 0.1683, 0.5985], ["Si", 0.4978, 0.5001, 0.6006], ["Si", 0.6612, 0.83, 0.6004], ["Si", 0.4964, 0.995, 0.6009], ["Si", 0.6634, 0.3345, 0.5992], ["Si", 0.8283, 0.6677, 0.6], ["Si", 0.8292, 0.1658, 0.6009], ["C", 0.1615, 0.6649, 0.5882], ["C", 0.3323, 0.9993, 0.5864], ["C", 0.165, 0.1688, 0.5857], ["C", 0.333, 0.501, 0.5858], ["C", 0.4978, 0.8321, 0.5858], ["C", 0.4983, 0.3344, 0.5859], ["C", 0.6631, 0.6665, 0.5858], ["C", 0.8299, 0.9992, 0.5878], ["C", 0.6631, 0.1648, 0.5868], ["C", 0.831, 0.5014, 0.5863], ["C", 0.9975, 0.8336, 0.5865], ["C", 0.9984, 0.3328, 0.5879], ["Si", 0.1652, 0.666, 0.5457], ["Si", 0.3334, 0.9996, 0.545], ["Si", 0.1663, 0.1673, 0.5448], ["Si", 0.3334, 0.5001, 0.5449], ["Si", 0.4998, 0.833, 0.5449], ["Si", 0.4998, 0.3339, 0.5448], ["Si", 0.6657, 0.6666, 0.5449], ["Si", 0.8326, 0.9999, 0.5455], ["Si", 0.6658, 0.1659, 0.5452], ["Si", 0.8333, 0.5005, 0.5451], ["Si", 0.9996, 0.8333, 0.5451], ["Si", 0.9998, 0.3333, 0.5456], ["C", 0.1667, 0.5, 0.5312], ["C", 0.3333, 0.8333, 0.5312], ["C", 0.1667, 1.0, 0.5312], ["C", 0.3333, 0.3333, 0.5312], ["C", 0.5, 0.6667, 0.5312], ["C", 0.5, 0.1667, 0.5312], ["C", 0.6667, 0.5, 0.5312], ["C", 0.8333, 0.8333, 0.5312], ["C", 0.6667, 1.0, 0.5312], ["C", 0.8333, 0.3333, 0.5312], ["C", 0.0, 0.6667, 0.5312], ["C", 0.0, 0.1667, 0.5312], ["Si", 0.1667, 0.5, 0.4897], ["Si", 0.3333, 0.8333, 0.4897], ["Si", 0.1667, 1.0, 0.4897], ["Si", 0.3333, 0.3333, 0.4897], ["Si", 0.5, 0.6667, 0.4897], ["Si", 0.5, 0.1667, 0.4897], ["Si", 0.6667, 0.5, 0.4897], ["Si", 0.8333, 0.8333, 0.4897], ["Si", 0.6667, 1.0, 0.4897], ["Si", 0.8333, 0.3333, 0.4897], ["Si", 0.0, 0.6667, 0.4897], ["Si", 0.0, 0.1667, 0.4897], ["C", 0.1667, 0.6667, 0.4759], ["C", 0.3333, 0.0, 0.4759], ["C", 0.1667, 0.1667, 0.4759], ["C", 0.3333, 0.5, 0.4759], ["C", 0.5, 0.8333, 0.4759], ["C", 0.5, 0.3333, 0.4759], ["C", 0.6667, 0.6667, 0.4759], ["C", 0.8333, 0.0, 0.4759], ["C", 0.6667, 0.1667, 0.4759], ["C", 0.8333, 0.5, 0.4759], ["C", 0.0, 0.8333, 0.4759], ["C", 0.0, 0.3333, 0.4759], ["Si", 0.1667, 0.6667, 0.4346], ["Si", 0.3333, 0.0, 0.4346], ["Si", 0.1667, 0.1667, 0.4346], ["Si", 0.3333, 0.5, 0.4346], ["Si", 0.5, 0.8333, 0.4346], ["Si", 0.5, 0.3333, 0.4346], ["Si", 0.6667, 0.6667, 0.4346], ["Si", 0.8333, 0.0, 0.4346], ["Si", 0.6667, 0.1667, 0.4346], ["Si", 0.8333, 0.5, 0.4346], ["Si", 0.0, 0.8333, 0.4346], ["Si", 0.0, 0.3333, 0.4346], ["C", 1.0, 0.5, 0.421], ["C", 0.1667, 0.8333, 0.421], ["C", 0.0, 0.0, 0.421], ["C", 0.1667, 0.3333, 0.421], ["C", 0.3333, 0.6667, 0.421], ["C", 0.3333, 0.1667, 0.421], ["C", 0.5, 0.5, 0.421], ["C", 0.6667, 0.8333, 0.421], ["C", 0.5, 1.0, 0.421], ["C", 0.6667, 0.3333, 0.421], ["C", 0.8333, 0.6667, 0.421], ["C", 0.8333, 0.1667, 0.421], ["Si", 1.0, 0.5, 0.3795], ["Si", 0.1667, 0.8333, 0.3795], ["Si", 0.0, 0.0, 0.3795], ["Si", 0.1667, 0.3333, 0.3795], ["Si", 0.3333, 0.6667, 0.3795], ["Si", 0.3333, 0.1667, 0.3795], ["Si", 0.5, 0.5, 0.3795], ["Si", 0.6667, 0.8333, 0.3795], ["Si", 0.5, 1.0, 0.3795], ["Si", 0.6667, 0.3333, 0.3795], ["Si", 0.8333, 0.6667, 0.3795], ["Si", 0.8333, 0.1667, 0.3795], ["C", 0.1667, 0.6667, 0.3657], ["C", 0.3333, 0.0, 0.3657], ["C", 0.1667, 0.1667, 0.3657], ["C", 0.3333, 0.5, 0.3657], ["C", 0.5, 0.8333, 0.3657], ["C", 0.5, 0.3333, 0.3657], ["C", 0.6667, 0.6667, 0.3657], ["C", 0.8333, 0.0, 0.3657], ["C", 0.6667, 0.1667, 0.3657], ["C", 0.8333, 0.5, 0.3657], ["C", 0.0, 0.8333, 0.3657], ["C", 0.0, 0.3333, 0.3657], ["H", 0.1667, 0.6667, 0.3423], ["H", 0.3333, 0.0, 0.3423], ["H", 0.1667, 0.1667, 0.3423], ["H", 0.3333, 0.5, 0.3423], ["H", 0.5, 0.8333, 0.3423], ["H", 0.5, 0.3333, 0.3423], ["H", 0.6667, 0.6667, 0.3423], ["H", 0.8333, 0.0, 0.3423], ["H", 0.6667, 0.1667, 0.3423], ["H", 0.8333, 0.5, 0.3423], ["H", 0.0, 0.8333, 0.3423], ["H", 0.0, 0.3333, 0.3423], ["Si", 0.0014, 0.5058, 0.999], ["Si", 0.1704, 0.8361, 0.0002], ["Si", 0.0009, 0.9982, 0.9995], ["Si", 0.1666, 0.3307, 0.9994], ["Si", 0.3365, 0.6681, 0.9979], ["Si", 0.3339, 0.1652, 0.0002], ["Si", 0.4967, 0.4951, 0.0002], ["Si", 0.6712, 0.8312, 0.999], ["Si", 0.5048, 0.0044, 0.9999], ["Si", 0.6687, 0.3366, 0.0021], ["Si", 0.8348, 0.6696, 0.0025], ["Si", 0.8362, 0.1678, 0.9998], ["C", 0.1695, 0.6686, 0.0128], ["C", 0.3369, 0.0011, 0.0138], ["C", 0.167, 0.1651, 0.0138], ["C", 0.3321, 0.499, 0.0131], ["C", 0.5044, 0.8353, 0.0122], ["C", 0.4989, 0.3313, 0.0144], ["C", 0.6642, 0.6635, 0.014], ["C", 0.8351, 0.0001, 0.0134], ["C", 0.6706, 0.1689, 0.0143], ["C", 0.8359, 0.5031, 0.0149], ["C", 0.003, 0.8349, 0.0143], ["C", 0.0021, 0.3368, 0.0125], ["Si", 0.1672, 0.6668, 0.0545], ["Si", 0.334, 0.0002, 0.0551], ["Si", 0.1667, 0.1665, 0.055], ["Si", 0.3328, 0.4998, 0.0546], ["Si", 0.5009, 0.8337, 0.0543], ["Si", 0.4993, 0.3328, 0.0554], ["Si", 0.6656, 0.666, 0.0553], ["Si", 0.8335, 1.0, 0.0548], ["Si", 0.6674, 0.1667, 0.0553], ["Si", 0.8342, 0.5006, 0.0556], ["Si", 0.0009, 0.834, 0.0554], ["Si", 0.0005, 0.3342, 0.0546], ["C", 0.1667, 0.5, 0.0688], ["C", 0.3333, 0.8333, 0.0688], ["C", 0.1667, 1.0, 0.0688], ["C", 0.3333, 0.3333, 0.0688], ["C", 0.5, 0.6667, 0.0688], ["C", 0.5, 0.1667, 0.0688], ["C", 0.6667, 0.5, 0.0688], ["C", 0.8333, 0.8333, 0.0688], ["C", 0.6667, 1.0, 0.0688], ["C", 0.8333, 0.3333, 0.0688], ["C", 0.0, 0.6667, 0.0688], ["C", 0.0, 0.1667, 0.0688], ["Si", 0.1667, 0.5, 0.1103], ["Si", 0.3333, 0.8333, 0.1103], ["Si", 0.1667, 1.0, 0.1103], ["Si", 0.3333, 0.3333, 0.1103], ["Si", 0.5, 0.6667, 0.1103], ["Si", 0.5, 0.1667, 0.1103], ["Si", 0.6667, 0.5, 0.1103], ["Si", 0.8333, 0.8333, 0.1103], ["Si", 0.6667, 1.0, 0.1103], ["Si", 0.8333, 0.3333, 0.1103], ["Si", 0.0, 0.6667, 0.1103], ["Si", 0.0, 0.1667, 0.1103], ["C", 0.1667, 0.6667, 0.1241], ["C", 0.3333, 0.0, 0.1241], ["C", 0.1667, 0.1667, 0.1241], ["C", 0.3333, 0.5, 0.1241], ["C", 0.5, 0.8333, 0.1241], ["C", 0.5, 0.3333, 0.1241], ["C", 0.6667, 0.6667, 0.1241], ["C", 0.8333, 0.0, 0.1241], ["C", 0.6667, 0.1667, 0.1241], ["C", 0.8333, 0.5, 0.1241], ["C", 0.0, 0.8333, 0.1241], ["C", 0.0, 0.3333, 0.1241], ["Si", 0.1667, 0.6667, 0.1654], ["Si", 0.3333, 0.0, 0.1654], ["Si", 0.1667, 0.1667, 0.1654], ["Si", 0.3333, 0.5, 0.1654], ["Si", 0.5, 0.8333, 0.1654], ["Si", 0.5, 0.3333, 0.1654], ["Si", 0.6667, 0.6667, 0.1654], ["Si", 0.8333, 0.0, 0.1654], ["Si", 0.6667, 0.1667, 0.1654], ["Si", 0.8333, 0.5, 0.1654], ["Si", 0.0, 0.8333, 0.1654], ["Si", 0.0, 0.3333, 0.1654], ["C", 1.0, 0.5, 0.179], ["C", 0.1667, 0.8333, 0.179], ["C", 0.0, 0.0, 0.179], ["C", 0.1667, 0.3333, 0.179], ["C", 0.3333, 0.6667, 0.179], ["C", 0.3333, 0.1667, 0.179], ["C", 0.5, 0.5, 0.179], ["C", 0.6667, 0.8333, 0.179], ["C", 0.5, 1.0, 0.179], ["C", 0.6667, 0.3333, 0.179], ["C", 0.8333, 0.6667, 0.179], ["C", 0.8333, 0.1667, 0.179], ["Si", 1.0, 0.5, 0.2205], ["Si", 0.1667, 0.8333, 0.2205], ["Si", 0.0, 0.0, 0.2205], ["Si", 0.1667, 0.3333, 0.2205], ["Si", 0.3333, 0.6667, 0.2205], ["Si", 0.3333, 0.1667, 0.2205], ["Si", 0.5, 0.5, 0.2205], ["Si", 0.6667, 0.8333, 0.2205], ["Si", 0.5, 1.0, 0.2205], ["Si", 0.6667, 0.3333, 0.2205], ["Si", 0.8333, 0.6667, 0.2205], ["Si", 0.8333, 0.1667, 0.2205], ["C", 0.1667, 0.6667, 0.2343], ["C", 0.3333, 0.0, 0.2343], ["C", 0.1667, 0.1667, 0.2343], ["C", 0.3333, 0.5, 0.2343], ["C", 0.5, 0.8333, 0.2343], ["C", 0.5, 0.3333, 0.2343], ["C", 0.6667, 0.6667, 0.2343], ["C", 0.8333, 0.0, 0.2343], ["C", 0.6667, 0.1667, 0.2343], ["C", 0.8333, 0.5, 0.2343], ["C", 0.0, 0.8333, 0.2343], ["C", 0.0, 0.3333, 0.2343], ["H", 0.1667, 0.6667, 0.2577], ["H", 0.3333, 0.0, 0.2577], ["H", 0.1667, 0.1667, 0.2577], ["H", 0.3333, 0.5, 0.2577], ["H", 0.5, 0.8333, 0.2577], ["H", 0.5, 0.3333, 0.2577], ["H", 0.6667, 0.6667, 0.2577], ["H", 0.8333, 0.0, 0.2577], ["H", 0.6667, 0.1667, 0.2577], ["H", 0.8333, 0.5, 0.2577], ["H", 0.0, 0.8333, 0.2577], ["H", 0.0, 0.3333, 0.2577], ["O", 0.5791, 0.3415, 0.7428], ["Ta", 0.9143, 0.7627, 0.721], ["N", 0.741, 0.5948, 0.9132], ["N", 0.6766, 0.3453, 0.9647], ["O", 0.819, 0.4331, 0.8627], ["O", 0.6484, 0.8177, 0.6371], ["Ta", 0.9298, 0.278, 0.7333], ["O", 0.2845, 0.7256, 0.8989], ["O", 0.6901, 0.8135, 0.858], ["O", 0.0266, 0.2771, 0.9075], ["Ta", 0.1829, 0.5615, 0.8189], ["O", 0.1665, 0.8597, 0.6365], ["N", 0.4988, 0.5018, 0.6383], ["Ta", 0.0939, 0.1113, 0.7159], ["O", 0.2049, 0.7194, 0.8444], ["O", 0.1819, 0.156, 0.9199], ["O", 0.0411, 0.4762, 0.7439], ["O", 0.7314, 0.1893, 0.7399], ["O", 0.6078, 0.6528, 0.7967], ["Ta", 0.3222, 0.8771, 0.8693], ["O", 0.3019, 0.7713, 0.6882], ["O", 0.7048, 0.4299, 0.7998], ["Ti", 0.667, 0.4476, 0.8844], ["Ti", 0.6574, 0.6628, 0.6578], ["Ta", 0.1763, 0.0176, 0.6581], ["O", 0.0427, 0.6928, 0.7154], ["O", 0.0028, 0.5256, 0.8068], ["Ta", 0.163, 0.9687, 0.9336], ["O", 0.1247, 0.4356, 0.8519], ["N", 0.998, 0.9914, 0.9615], ["O", 0.2832, 0.1866, 0.7383], ["O", 0.3333, 0.4652, 0.9132], ["O", 0.6338, 0.248, 0.6866], ["Ti", 0.5925, 0.0056, 0.7307], ["O", 0.5993, 0.948, 0.6934], ["O", 0.373, 0.7121, 0.8043], ["O", 0.9605, 0.4734, 0.6378], ["O", 0.8362, 0.6738, 0.9664], ["Ta", 0.8192, 0.5063, 0.9419], ["O", 0.4819, 0.3083, 0.8568], ["O", 0.9923, 0.8315, 0.9177], ["O", 0.3236, 0.0618, 0.6867], ["O", 0.3282, 0.1626, 0.9639], ["O", 0.3112, 0.0189, 0.8414], ["Ta", 0.618, 0.4848, 0.7689], ["Ta", 0.962, 0.0348, 0.7818], ["O", 0.1974, 0.3585, 0.6361], ["Ta", 0.3636, 0.3276, 0.9348], ["O", 0.7644, 0.6939, 0.6941], ["Ta", 0.8445, 0.5319, 0.8278], ["Ta", 0.4634, 0.8171, 0.6649], ["O", 0.1761, 0.1969, 0.857], ["O", 0.9127, 0.7304, 0.8226], ["O", 0.693, 0.8174, 0.9639], ["O", 0.6713, 0.3376, 0.6348], ["Ti", 0.7391, 0.7384, 0.828], ["O", 0.4779, 0.468, 0.9646], ["Ta", 0.3819, 0.6592, 0.9226], ["Ta", 0.4675, 0.6901, 0.7717], ["N", 0.3443, 0.6702, 0.9611], ["Ta", 0.4737, 0.2163, 0.7085], ["O", 0.1524, 0.1453, 0.7976], ["Ta", 0.2837, 0.3243, 0.7688], ["Ta", 0.684, 0.1784, 0.942], ["O", 0.838, 0.9225, 0.8104], ["Ta", 0.0408, 0.2511, 0.8691], ["O", 0.7756, 0.3565, 0.9145], ["O", 0.8184, 0.1732, 0.6377], ["O", 0.7867, 0.6336, 0.7518], ["O", 0.5796, 0.7801, 0.9115], ["N", 0.9766, 0.9396, 0.7467], ["O", 0.3391, 0.6712, 0.6353], ["O", 0.9065, 0.1671, 0.773], ["O", 0.22, 0.4338, 0.7949], ["O", 0.8509, 0.1132, 0.8611], ["O", 0.3233, 0.1649, 0.6341], ["Ta", 0.1796, 0.6143, 0.7156], ["O", 0.4916, 0.969, 0.6367], ["O", 0.8479, 0.9776, 0.913], ["O", 0.4201, 0.3126, 0.7972], ["O", 0.9222, 0.1206, 0.7104], ["O", 0.4526, 0.045, 0.7326], ["N", 0.4455, 0.5046, 0.755], ["O", 0.5007, 0.3251, 0.9119], ["O", 0.037, 0.931, 0.6923], ["Ti", 0.999, 0.1485, 0.941], ["N", 0.8399, 0.1684, 0.9612], ["O", 0.1826, 0.206, 0.6802], ["O", 0.4858, 0.6505, 0.6797], ["O", 0.914, 0.3578, 0.6948], ["O", 0.9867, 0.5229, 0.9632], ["O", 0.5101, 0.9223, 0.8641], ["O", 0.2844, 0.9696, 0.9025], ["O", 0.1248, 0.2839, 0.7416], ["O", 0.5232, 0.0334, 0.9642], ["O", 0.2157, 0.4857, 0.6938], ["Ta", 0.3311, 0.2, 0.8339], ["O", 0.1576, 0.3055, 0.9634], ["O", 0.3226, 0.6835, 0.7444], ["Ti", 0.8059, 0.799, 0.9345], ["Ta", 0.8053, 0.315, 0.6598], ["O", 0.6916, 0.5665, 0.8505], ["O", 0.1783, 0.8562, 0.9645], ["O", 0.6453, 0.0751, 0.9073], ["O", 0.809, 0.6724, 0.6355], ["Ta", 0.3357, 0.4317, 0.6684], ["Ta", 0.6917, 0.9478, 0.8848], ["O", 0.4436, 0.3687, 0.6921], ["O", 0.6019, 0.8711, 0.7576], ["O", 0.0175, 0.0108, 0.6354]]}, "structure_after_r2scan": {"lattice_angstrom": [[9.228, 5.328, 0.0], [-9.228, 5.328, 0.0], [0.0, 0.0, 45.674]], "sites_fractional": [["Si", 0.9956, 0.4987, 0.601], ["Si", 0.1652, 0.8345, 0.5999], ["Si", 0.0022, 0.0016, 0.6001], ["Si", 0.1717, 0.3361, 0.6003], ["Si", 0.3321, 0.664, 0.599], ["Si", 0.3334, 0.167, 0.598], ["Si", 0.4991, 0.4993, 0.6], ["Si", 0.6621, 0.8302, 0.6002], ["Si", 0.4962, 0.9927, 0.6011], ["Si", 0.6668, 0.3346, 0.5994], ["Si", 0.8294, 0.6674, 0.5997], ["Si", 0.8318, 0.1674, 0.6012], ["C", 0.1636, 0.6655, 0.5875], ["C", 0.3337, 0.9987, 0.5862], ["C", 0.1663, 0.168, 0.5856], ["C", 0.3338, 0.4999, 0.5854], ["C", 0.4988, 0.8314, 0.5856], ["C", 0.5006, 0.3335, 0.586], ["C", 0.6644, 0.6668, 0.5856], ["C", 0.832, 1.0, 0.5883], ["C", 0.664, 0.1639, 0.5874], ["C", 0.8328, 0.5017, 0.5861], ["C", 0.9984, 0.833, 0.5863], ["C", 0.0003, 0.3331, 0.5877], ["Si", 0.1654, 0.6662, 0.5453], ["Si", 0.3336, 0.9995, 0.5449], ["Si", 0.1663, 0.167, 0.5447], ["Si", 0.3337, 0.4999, 0.5447], ["Si", 0.5, 0.8329, 0.5448], ["Si", 0.5003, 0.3336, 0.5448], ["Si", 0.6657, 0.6666, 0.5447], ["Si", 0.8329, 0.0, 0.5456], ["Si", 0.6658, 0.1656, 0.5454], ["Si", 0.8335, 0.5006, 0.545], ["Si", 0.9996, 0.8331, 0.545], ["Si", 0.0, 0.3332, 0.5456], ["C", 0.1667, 0.5, 0.5312], ["C", 0.3333, 0.8333, 0.5312], ["C", 0.1667, 1.0, 0.5312], ["C", 0.3333, 0.3333, 0.5312], ["C", 0.5, 0.6667, 0.5312], ["C", 0.5, 0.1667, 0.5312], ["C", 0.6667, 0.5, 0.5312], ["C", 0.8333, 0.8333, 0.5312], ["C", 0.6667, 1.0, 0.5312], ["C", 0.8333, 0.3333, 0.5312], ["C", 0.0, 0.6667, 0.5312], ["C", 0.0, 0.1667, 0.5312], ["Si", 0.1667, 0.5, 0.4897], ["Si", 0.3333, 0.8333, 0.4897], ["Si", 0.1667, 1.0, 0.4897], ["Si", 0.3333, 0.3333, 0.4897], ["Si", 0.5, 0.6667, 0.4897], ["Si", 0.5, 0.1667, 0.4897], ["Si", 0.6667, 0.5, 0.4897], ["Si", 0.8333, 0.8333, 0.4897], ["Si", 0.6667, 1.0, 0.4897], ["Si", 0.8333, 0.3333, 0.4897], ["Si", 0.0, 0.6667, 0.4897], ["Si", 0.0, 0.1667, 0.4897], ["C", 0.1667, 0.6667, 0.4759], ["C", 0.3333, 0.0, 0.4759], ["C", 0.1667, 0.1667, 0.4759], ["C", 0.3333, 0.5, 0.4759], ["C", 0.5, 0.8333, 0.4759], ["C", 0.5, 0.3333, 0.4759], ["C", 0.6667, 0.6667, 0.4759], ["C", 0.8333, 0.0, 0.4759], ["C", 0.6667, 0.1667, 0.4759], ["C", 0.8333, 0.5, 0.4759], ["C", 0.0, 0.8333, 0.4759], ["C", 0.0, 0.3333, 0.4759], ["Si", 0.1667, 0.6667, 0.4346], ["Si", 0.3333, 0.0, 0.4346], ["Si", 0.1667, 0.1667, 0.4346], ["Si", 0.3333, 0.5, 0.4346], ["Si", 0.5, 0.8333, 0.4346], ["Si", 0.5, 0.3333, 0.4346], ["Si", 0.6667, 0.6667, 0.4346], ["Si", 0.8333, 0.0, 0.4346], ["Si", 0.6667, 0.1667, 0.4346], ["Si", 0.8333, 0.5, 0.4346], ["Si", 0.0, 0.8333, 0.4346], ["Si", 0.0, 0.3333, 0.4346], ["C", 1.0, 0.5, 0.421], ["C", 0.1667, 0.8333, 0.421], ["C", 0.0, 0.0, 0.421], ["C", 0.1667, 0.3333, 0.421], ["C", 0.3333, 0.6667, 0.421], ["C", 0.3333, 0.1667, 0.421], ["C", 0.5, 0.5, 0.421], ["C", 0.6667, 0.8333, 0.421], ["C", 0.5, 1.0, 0.421], ["C", 0.6667, 0.3333, 0.421], ["C", 0.8333, 0.6667, 0.421], ["C", 0.8333, 0.1667, 0.421], ["Si", 1.0, 0.5, 0.3795], ["Si", 0.1667, 0.8333, 0.3795], ["Si", 0.0, 0.0, 0.3795], ["Si", 0.1667, 0.3333, 0.3795], ["Si", 0.3333, 0.6667, 0.3795], ["Si", 0.3333, 0.1667, 0.3795], ["Si", 0.5, 0.5, 0.3795], ["Si", 0.6667, 0.8333, 0.3795], ["Si", 0.5, 1.0, 0.3795], ["Si", 0.6667, 0.3333, 0.3795], ["Si", 0.8333, 0.6667, 0.3795], ["Si", 0.8333, 0.1667, 0.3795], ["C", 0.1667, 0.6667, 0.3657], ["C", 0.3333, 0.0, 0.3657], ["C", 0.1667, 0.1667, 0.3657], ["C", 0.3333, 0.5, 0.3657], ["C", 0.5, 0.8333, 0.3657], ["C", 0.5, 0.3333, 0.3657], ["C", 0.6667, 0.6667, 0.3657], ["C", 0.8333, 0.0, 0.3657], ["C", 0.6667, 0.1667, 0.3657], ["C", 0.8333, 0.5, 0.3657], ["C", 0.0, 0.8333, 0.3657], ["C", 0.0, 0.3333, 0.3657], ["H", 0.1667, 0.6667, 0.3423], ["H", 0.3333, 0.0, 0.3423], ["H", 0.1667, 0.1667, 0.3423], ["H", 0.3333, 0.5, 0.3423], ["H", 0.5, 0.8333, 0.3423], ["H", 0.5, 0.3333, 0.3423], ["H", 0.6667, 0.6667, 0.3423], ["H", 0.8333, 0.0, 0.3423], ["H", 0.6667, 0.1667, 0.3423], ["H", 0.8333, 0.5, 0.3423], ["H", 0.0, 0.8333, 0.3423], ["H", 0.0, 0.3333, 0.3423], ["Si", 0.0009, 0.5051, 0.999], ["Si", 0.1693, 0.8351, 0.0002], ["Si", 0.0001, 0.9977, 0.9994], ["Si", 0.1659, 0.3302, 0.9996], ["Si", 0.3363, 0.6674, 0.9981], ["Si", 0.3331, 0.1646, 0.0003], ["Si", 0.4963, 0.4947, 0.0001], ["Si", 0.6704, 0.8308, 0.9991], ["Si", 0.5033, 0.0029, 0.9999], ["Si", 0.6677, 0.3356, 0.002], ["Si", 0.8336, 0.6685, 0.0022], ["Si", 0.8355, 0.1669, 1.0], ["C", 0.1692, 0.6681, 0.0127], ["C", 0.3359, 0.0003, 0.0137], ["C", 0.1667, 0.1648, 0.0138], ["C", 0.3318, 0.4985, 0.0131], ["C", 0.5037, 0.8349, 0.0123], ["C", 0.4986, 0.331, 0.0143], ["C", 0.6636, 0.663, 0.0139], ["C", 0.8345, 0.9996, 0.0134], ["C", 0.6694, 0.1679, 0.0142], ["C", 0.8352, 0.5023, 0.0147], ["C", 0.0018, 0.8337, 0.0141], ["C", 0.0015, 0.3361, 0.0125], ["Si", 0.1671, 0.6667, 0.0545], ["Si", 0.3339, 0.0001, 0.0551], ["Si", 0.1664, 0.1661, 0.055], ["Si", 0.3327, 0.4996, 0.0547], ["Si", 0.5008, 0.8336, 0.0544], ["Si", 0.4993, 0.3327, 0.0554], ["Si", 0.6654, 0.6657, 0.0552], ["Si", 0.8334, 0.9999, 0.0548], ["Si", 0.6673, 0.1666, 0.0553], ["Si", 0.8339, 0.5005, 0.0556], ["Si", 0.0005, 0.8337, 0.0553], ["Si", 0.0004, 0.3342, 0.0546], ["C", 0.1667, 0.5, 0.0688], ["C", 0.3333, 0.8333, 0.0688], ["C", 0.1667, 1.0, 0.0688], ["C", 0.3333, 0.3333, 0.0688], ["C", 0.5, 0.6667, 0.0688], ["C", 0.5, 0.1667, 0.0688], ["C", 0.6667, 0.5, 0.0688], ["C", 0.8333, 0.8333, 0.0688], ["C", 0.6667, 1.0, 0.0688], ["C", 0.8333, 0.3333, 0.0688], ["C", 0.0, 0.6667, 0.0688], ["C", 0.0, 0.1667, 0.0688], ["Si", 0.1667, 0.5, 0.1103], ["Si", 0.3333, 0.8333, 0.1103], ["Si", 0.1667, 1.0, 0.1103], ["Si", 0.3333, 0.3333, 0.1103], ["Si", 0.5, 0.6667, 0.1103], ["Si", 0.5, 0.1667, 0.1103], ["Si", 0.6667, 0.5, 0.1103], ["Si", 0.8333, 0.8333, 0.1103], ["Si", 0.6667, 1.0, 0.1103], ["Si", 0.8333, 0.3333, 0.1103], ["Si", 0.0, 0.6667, 0.1103], ["Si", 0.0, 0.1667, 0.1103], ["C", 0.1667, 0.6667, 0.1241], ["C", 0.3333, 0.0, 0.1241], ["C", 0.1667, 0.1667, 0.1241], ["C", 0.3333, 0.5, 0.1241], ["C", 0.5, 0.8333, 0.1241], ["C", 0.5, 0.3333, 0.1241], ["C", 0.6667, 0.6667, 0.1241], ["C", 0.8333, 0.0, 0.1241], ["C", 0.6667, 0.1667, 0.1241], ["C", 0.8333, 0.5, 0.1241], ["C", 0.0, 0.8333, 0.1241], ["C", 0.0, 0.3333, 0.1241], ["Si", 0.1667, 0.6667, 0.1654], ["Si", 0.3333, 0.0, 0.1654], ["Si", 0.1667, 0.1667, 0.1654], ["Si", 0.3333, 0.5, 0.1654], ["Si", 0.5, 0.8333, 0.1654], ["Si", 0.5, 0.3333, 0.1654], ["Si", 0.6667, 0.6667, 0.1654], ["Si", 0.8333, 0.0, 0.1654], ["Si", 0.6667, 0.1667, 0.1654], ["Si", 0.8333, 0.5, 0.1654], ["Si", 0.0, 0.8333, 0.1654], ["Si", 0.0, 0.3333, 0.1654], ["C", 1.0, 0.5, 0.179], ["C", 0.1667, 0.8333, 0.179], ["C", 0.0, 0.0, 0.179], ["C", 0.1667, 0.3333, 0.179], ["C", 0.3333, 0.6667, 0.179], ["C", 0.3333, 0.1667, 0.179], ["C", 0.5, 0.5, 0.179], ["C", 0.6667, 0.8333, 0.179], ["C", 0.5, 1.0, 0.179], ["C", 0.6667, 0.3333, 0.179], ["C", 0.8333, 0.6667, 0.179], ["C", 0.8333, 0.1667, 0.179], ["Si", 1.0, 0.5, 0.2205], ["Si", 0.1667, 0.8333, 0.2205], ["Si", 0.0, 0.0, 0.2205], ["Si", 0.1667, 0.3333, 0.2205], ["Si", 0.3333, 0.6667, 0.2205], ["Si", 0.3333, 0.1667, 0.2205], ["Si", 0.5, 0.5, 0.2205], ["Si", 0.6667, 0.8333, 0.2205], ["Si", 0.5, 1.0, 0.2205], ["Si", 0.6667, 0.3333, 0.2205], ["Si", 0.8333, 0.6667, 0.2205], ["Si", 0.8333, 0.1667, 0.2205], ["C", 0.1667, 0.6667, 0.2343], ["C", 0.3333, 0.0, 0.2343], ["C", 0.1667, 0.1667, 0.2343], ["C", 0.3333, 0.5, 0.2343], ["C", 0.5, 0.8333, 0.2343], ["C", 0.5, 0.3333, 0.2343], ["C", 0.6667, 0.6667, 0.2343], ["C", 0.8333, 0.0, 0.2343], ["C", 0.6667, 0.1667, 0.2343], ["C", 0.8333, 0.5, 0.2343], ["C", 0.0, 0.8333, 0.2343], ["C", 0.0, 0.3333, 0.2343], ["H", 0.1667, 0.6667, 0.2577], ["H", 0.3333, 0.0, 0.2577], ["H", 0.1667, 0.1667, 0.2577], ["H", 0.3333, 0.5, 0.2577], ["H", 0.5, 0.8333, 0.2577], ["H", 0.5, 0.3333, 0.2577], ["H", 0.6667, 0.6667, 0.2577], ["H", 0.8333, 0.0, 0.2577], ["H", 0.6667, 0.1667, 0.2577], ["H", 0.8333, 0.5, 0.2577], ["H", 0.0, 0.8333, 0.2577], ["H", 0.0, 0.3333, 0.2577], ["O", 0.5833, 0.3429, 0.7424], ["Ta", 0.9119, 0.7634, 0.7202], ["N", 0.7405, 0.5922, 0.913], ["N", 0.6758, 0.3423, 0.9644], ["O", 0.8178, 0.4328, 0.8627], ["O", 0.6467, 0.8163, 0.6369], ["Ta", 0.921, 0.2657, 0.7367], ["O", 0.2871, 0.7219, 0.9004], ["O", 0.684, 0.8124, 0.8564], ["O", 0.0258, 0.2758, 0.9073], ["Ta", 0.181, 0.5634, 0.819], ["O", 0.169, 0.8557, 0.636], ["N", 0.5017, 0.5013, 0.6376], ["Ta", 0.095, 0.1133, 0.7153], ["O", 0.197, 0.7064, 0.8469], ["O", 0.1791, 0.1537, 0.9198], ["O", 0.0321, 0.4614, 0.7463], ["O", 0.7221, 0.1787, 0.7356], ["O", 0.5935, 0.6379, 0.7968], ["Ta", 0.3192, 0.8702, 0.8709], ["O", 0.2794, 0.7422, 0.6867], ["O", 0.7034, 0.4273, 0.7993], ["Ti", 0.6657, 0.4454, 0.8841], ["Ti", 0.6577, 0.6637, 0.6569], ["Ta", 0.1829, 0.0141, 0.6578], ["O", 0.0305, 0.683, 0.7154], ["O", 0.0026, 0.5275, 0.8063], ["Ta", 0.1569, 0.9657, 0.9341], ["O", 0.1226, 0.4185, 0.8491], ["N", 0.9975, 0.9912, 0.9612], ["O", 0.2851, 0.1915, 0.7363], ["O", 0.3305, 0.4636, 0.9134], ["O", 0.6485, 0.2534, 0.6869], ["Ti", 0.5759, 0.9898, 0.7313], ["O", 0.5807, 0.9335, 0.6942], ["O", 0.3601, 0.717, 0.803], ["O", 0.9718, 0.4816, 0.6371], ["O", 0.8329, 0.6706, 0.9659], ["Ta", 0.8199, 0.5038, 0.9419], ["O", 0.481, 0.2947, 0.856], ["O", 0.989, 0.8281, 0.9175], ["O", 0.3368, 0.0617, 0.6852], ["O", 0.3265, 0.1611, 0.9638], ["O", 0.3075, 0.004, 0.841], ["Ta", 0.6214, 0.489, 0.7684], ["Ta", 0.9584, 0.0393, 0.7807], ["O", 0.1992, 0.3537, 0.6357], ["Ta", 0.3609, 0.3257, 0.935], ["O", 0.7632, 0.6973, 0.6935], ["Ta", 0.8417, 0.5297, 0.8276], ["Ta", 0.4496, 0.8037, 0.6647], ["O", 0.1781, 0.1852, 0.8582], ["O", 0.9059, 0.7257, 0.8229], ["O", 0.6913, 0.8175, 0.9638], ["O", 0.6838, 0.3427, 0.6351], ["Ti", 0.7279, 0.731, 0.8266], ["O", 0.4787, 0.4674, 0.9644], ["Ta", 0.389, 0.6588, 0.9233], ["Ta", 0.4321, 0.6653, 0.7694], ["N", 0.3478, 0.6692, 0.9613], ["Ta", 0.4832, 0.2156, 0.708], ["O", 0.1452, 0.1398, 0.7989], ["Ta", 0.2867, 0.3169, 0.7697], ["Ta", 0.682, 0.1755, 0.9423], ["O", 0.8331, 0.9096, 0.8067], ["Ta", 0.0438, 0.2428, 0.8692], ["O", 0.772, 0.3532, 0.9143], ["O", 0.8273, 0.1821, 0.6382], ["O", 0.7875, 0.639, 0.7517], ["O", 0.5885, 0.7764, 0.9112], ["N", 0.9703, 0.9432, 0.7452], ["O", 0.3348, 0.6637, 0.6344], ["O", 0.8728, 0.1531, 0.7744], ["O", 0.238, 0.4484, 0.7925], ["O", 0.8534, 0.1061, 0.8606], ["O", 0.3264, 0.1625, 0.6336], ["Ta", 0.1436, 0.5781, 0.7115], ["O", 0.4856, 0.9608, 0.6368], ["O", 0.8509, 0.9771, 0.9127], ["O", 0.4145, 0.2972, 0.797], ["O", 0.9391, 0.1485, 0.7068], ["O", 0.4447, 0.0419, 0.7334], ["N", 0.4432, 0.493, 0.7533], ["O", 0.4961, 0.3235, 0.9115], ["O", 0.0458, 0.9324, 0.693], ["Ti", 0.9981, 0.1509, 0.941], ["N", 0.839, 0.1674, 0.9612], ["O", 0.1893, 0.1993, 0.6793], ["O", 0.4812, 0.6441, 0.6788], ["O", 0.9443, 0.4007, 0.695], ["O", 0.9871, 0.521, 0.9631], ["O", 0.5078, 0.9191, 0.8652], ["O", 0.2805, 0.966, 0.9027], ["O", 0.0993, 0.2454, 0.7488], ["O", 0.5212, 0.0294, 0.964], ["O", 0.2171, 0.4643, 0.6943], ["Ta", 0.3269, 0.1847, 0.8342], ["O", 0.1553, 0.3045, 0.9635], ["O", 0.2956, 0.6525, 0.7418], ["Ti", 0.8028, 0.798, 0.9345], ["Ta", 0.8201, 0.3277, 0.66], ["O", 0.6848, 0.5607, 0.8503], ["O", 0.1747, 0.8533, 0.9645], ["O", 0.6503, 0.074, 0.9073], ["O", 0.8092, 0.6716, 0.6352], ["Ta", 0.3376, 0.422, 0.6677], ["Ta", 0.6936, 0.9465, 0.8845], ["O", 0.4522, 0.3638, 0.6906], ["O", 0.5747, 0.8474, 0.7566], ["O", 0.0232, 0.008, 0.6355]]}, "definitions": "The barrier for holes is the channel's valence edge less the insulator's, and that for electrons is the insulator's conduction edge less the channel's. By our own rule, the glass's valence edge passes over one filled level for every 20 anions, which in oxides usually puts it 0.2 to 0.7 eV under the highest, and with nitrogen can put it further. Its conduction edge passes over up to as many empty levels that are spread over fewer than ten atoms.", "run_times": ["r²SCAN and HSE06 on the channel's crystal (8 atoms): 8 s on 16 vCPUs (Intel Xeon).", "melt, quench and vibrations of the glass with PET-MAD, 6 runs (99 atoms): 1,449 to 2,530 s each on 4 vCPUs (AMD EPYC, Intel Xeon).", "r²SCAN relaxation of the glass in the DFT code, 6 runs (99 atoms): 272 to 1,160 s each on 16 vCPUs (AMD EPYC, Intel Xeon).", "levels of the glass in the DFT code, once with HSE06 and twice with dielectric-dependent PBE0, 6 runs (99 atoms): 320 to 517 s each on 16 vCPUs (AMD EPYC, Intel Xeon).", "melt and quench of the insulator on the channel with PET-MAD, 10 runs (278 atoms): 776 to 1,939 s each on 16 vCPUs (AMD EPYC, Intel Xeon).", "r²SCAN relaxation of the stack in the DFT code, 10 runs (374 atoms): 213 to 686 s each on 16 vCPUs (AMD EPYC, Intel Xeon)."]}